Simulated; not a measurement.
{"formula": "SrW2O6", "space_group": "C2/m", "property": "dielectric response", "method": {"name": "r²SCAN+U (U = 3 eV on W) finite displacements for the vibrations and the Born charges, by forces and Berry phases, and HSE06 perturbation theory for the electronic permittivity, at 0 K, in its magnetic order", "program": "dft", "known_error": "In our tests of this method on magnetic insulators in which HSE06 gave a value, most of them with a U, the electronic permittivity was typically 5% from the measured one (12 crystals, whose mean errors reached 10%), and the static one typically 7% (15, many measured at room temperature, whose mean errors reached 21%), but no tested crystal had a moment on a 4d or 5d metal."}, "notes": ["Perturbation theory here doesn't take r²SCAN with spin, so the electronic permittivity is HSE06's, on the same structure.", "The indices and the reflectance, at normal incidence, hold well below the gap and above the vibrations, and the polarisability is by Clausius and Mossotti's relation. A single permittivity is a mean over directions, and the single index and the reflectance follow from the mean electronic permittivity. The principal indices are listed lowest first, and the birefringence is their spread.", "Tensors have x along a and y in the plane of a and b, and a Born tensor is that of the atom at its site's listed position, with a row for each direction of the field. An element's sites are numbered in the structure's order.", "The listed frequencies are harmonic, at Γ and transverse, with each degenerate set given once. Stability away from Γ wasn't calculated.", "The values leave out spin–orbit coupling.", "The remaining notes are on the crystal's structure and ground state.", "The gap in r²SCAN+U may be too narrow, but a U on Mo or W can also open a gap in a crystal that is really a metal.", "The magnetic orders were compared without spin–orbit coupling, which is strong on W, and can change which is lowest.", "r²SCAN+U can choose the wrong magnetic order, or give one to a crystal that really has none.", "A U can give moments to a compound with one d electron that really has none, as it does the metal SrVO₃, and VO₂, whose ions really pair."], "caution": "The crystal's structure or ground state is in some doubt; see the notes after the results.", "structure": {"cell": {"a": 5.118, "b": 9.613, "c": 5.268, "beta": 92.09}, "sites": [["Sr", "2a", 0, 0, 0], ["W", "4h", 0, 0.3416, 0.5], ["O", "4i", 0.3828, 0, 0.7075], ["O", "8j", 0.191, 0.1863, 0.2993]], "relaxed_in": "r²SCAN+U (U = 3 eV on W)", "starting_structure": "a calculated one from the Alexandria database"}, "values": {"static_permittivity": 13.5, "electronic_permittivity": 4.29, "ionic_permittivity": 9.19, "refractive_index": 2.07, "principal_refractive_indices": [1.716, 2.19, 2.268], "birefringence": 0.553, "reflectance_below_the_gap": 0.122, "electronic_polarisability_Å3_per_formula_unit": 16.2, "static_permittivity_tensor": [[16.9, 0, 2.12], [0, 14.9, 0], [2.12, 0, 8.65]], "electronic_permittivity_tensor": [[5.1, 0, 0.32], [0, 4.8, 0], [0.32, 0, 2.99]], "born_charges_e": [{"site": "Sr", "mean": 2.78, "tensor": [[2.69, 0, 0.27], [0, 2.38, 0], [0, 0, 3.26]]}, {"site": "W", "mean": 5.4, "tensor": [[6.47, 0, 1.25], [0, 6.6, 0], [0.67, 0, 3.12]]}, {"site": "O1", "mean": -2.3, "tensor": [[-1.52, 0, 0.63], [0, -3.85, 0], [0.5, 0, -1.51]]}, {"site": "O2", "mean": -2.24, "tensor": [[-3.15, 0.85, -1.01], [0.84, -1.97, -0.28], [-0.58, -0.41, -1.62]]}], "infrared_active_frequencies_cm-1": [115, 122, 131, 223, 262, 300, 382, 428, 523, 534, 602, 765], "permittivity_that_each_adds": [1.82, 0.33, 0.89, 0.07, 1.17, 0.82, 1.84, 0.4, 0.92, 0.36, 0.56, 0.0], "other_optical_frequencies_cm-1": [88, 185, 194, 246, 267, 304, 475, 523, 539, 645, 652, 737], "highest_polar_longitudinal_frequency_cm-1": 772}, "ground_state": {"method": "r²SCAN+U", "program": "dft", "energy_above_hull_meV_per_atom": 80, "magnetic_order": "ferromagnetic", "kind_of_order_is_decided_in_this_method": false}, "notes_on_the_results": {"notes": ["Of the 9.19 that the ions add to the mean permittivity, 1.84 comes from the vibration at 382 cm⁻¹ (kinetic energy 91% O), 1.82 from that at 115 cm⁻¹ (78% Sr and 13% O) and 1.17 from that at 262 cm⁻¹ (85% O and 13% W). The polar vibrations' mean frequency, weighted by what each adds and taken over inverse squares, is 188 cm⁻¹.", "The lowest optical vibration's kinetic energy is 96% W, and the highest one's 100% O.", "The structure's symmetry forbids piezoelectricity.", "For comparison, the crystal was relaxed again and calculated wholly in PBEsol, with a U of 6.2 eV on W. Its volume there is 0.6% smaller. That gives a mean electronic permittivity of 4.20 and a static one of 13.4, with the lowest vibration at 94 cm⁻¹. That relaxation, and any run in PBEsol with phonons or Berry phases, count in this record's times, but not in its values.", "The remaining notes are on the crystal's structure and ground state.", "Started from a learned potential's guess instead, DFT relaxes the crystal into another form, with space group C2/m and 14.03 Å³ per atom, which is 4 meV per atom lower.", "The magnetic order is undecided, since the lowest states are too close to rank with confidence.", "The gap depends on the order: in r²SCAN+U and on the same k-points, another state, with opposed spins and no net moment, has a gap that is 0.14 eV wider.", "A U works against bonds between atoms of Mo or W, and favours moments in their place: in our tests with r²SCAN, it removed the pairs of MoO₂'s measured structure, and took the real La₂Mo₂O₇ from 9 to 67 meV per atom above the hull. Here such atoms have moments and lie near enough to bond, so those moments, the structure and any gap may be false, and the crystal may seem more stable than it is."]}, "run_times": {"this_property": ["r²SCAN+U finite-difference Γ-point phonons with their ground state (9 atoms, 120 k-points, spin-polarised): 4.2 min on 16 vCPUs (AMD EPYC).", "r²SCAN+U single point with Berry-phase polarisation, 4 runs (9 atoms, 6×6×6 k-mesh, spin-polarised): 61 to 88 s each on 4 vCPUs (AMD EPYC), summing to 5.3 min.", "r²SCAN+U single point with Berry-phase polarisation, 12 runs (9 atoms, 6×6×6 k-mesh, spin-polarised): 34 to 49 s each on 16 vCPUs (AMD EPYC), summing to 8.4 min.", "HSE06 single point (9 atoms, 36 k-points, spin-polarised): 40 s on 16 vCPUs (AMD EPYC).", "HSE06 DFPT permittivity and Born charges with their ground state (9 atoms, 36 k-points, spin-polarised): 11 min on 16 vCPUs (AMD EPYC).", "PBEsol+U single point, 5 runs (9 atoms, spin-polarised): from 6 s (36 k-points, light settings) to 21 s (300 k-points) on 4 vCPUs (AMD EPYC), summing to 51 s.", "PBEsol+U search for the lowest filling of the orbitals, 2 runs (9 atoms, 3×3×3 k-mesh, spin-polarised, light settings): 4 to 27 s each on 4 vCPUs (AMD EPYC).", "PBEsol+U relaxation (9 atoms, 81 k-points, spin-polarised, 8 steps): 22 s on 4 vCPUs (AMD EPYC).", "PBEsol+U single point with band energies (9 atoms, 300 k-points, bands at 152 k-points, spin-polarised): 11 s on 16 vCPUs (AMD EPYC).", "PBEsol+U single point with band energies (9 atoms, 300 k-points, bands at 35 k-points, spin-polarised): 20 s on 4 vCPUs (AMD EPYC).", "PBEsol+U DFPT Γ-point phonons, permittivity and Born charges with their ground state (9 atoms, 120 k-points, 288-point k-mesh for the field's response in a reduced basis, 768-point k-mesh for the sum of the electric susceptibility, spin-polarised): 3.4 min on 16 vCPUs (AMD EPYC).", "Together these used 7.9 vCPU-hours."]}}